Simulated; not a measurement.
{"formula": "LuOs2Al10", "space_group": "Cmcm", "property": "orbital make-up of the electronic states", "method": {"name": "r²SCAN, with Löwdin's projections of the states", "program": "our DFT code", "known_error": "In our tests on 61 crystals, our DFT code and VASP agreed within 0.05 eV on a centre and 1 point on a share nine times in ten, but another choice of orbitals often changes a share by 10 to 60% of itself, and typically moves a centre by 0.1 eV, or by 0.3 for an early metal's d and 0.7 for a metal's p."}, "notes": ["Our DFT code projects the states on free atoms' orbitals, made orthogonal by Löwdin's method, and our own script averages over energy, so counts and shares are approximate.", "A shell's centre is the mean energy of the middle 80% of its filled states, over all its element's atoms, and its marks are the means around their 10% and 90% points. Its count includes its share of the bonds, so a formally empty shell has one too.", "Energies are from the Fermi level, and states are counted down to −12 eV, or −17 for Lu 5d and Al 3p. A shell may have gaps between its marks, so its centre is a mean and needn't be a level. Weight in a distant band can pull a mark far out, and the centre too.", "Densities of states are of both spins, and are converged to about 5%, except beside narrow peaks and in dips. Those at the Fermi level are averaged over about 0.1 eV, so beside a steep edge they take in its tail.", "The rest of the states lies in shells that aren't named, such as most elements' outer s, or in no orbital, as between the atoms. Most metals' empty p shells aren't projected on, so their neighbours' counts and shares take in part of that weight.", "The d shell of Lu is wide enough to take in part of the neighbours' states, so its weight in the filled states and at the Fermi level can be too high.", "r²SCAN puts Lu's filled 4f levels too high, so their centre is too shallow.", "These states are calculated without spin–orbit coupling, which would split Lu 4f and Os 5d."], "values": {"filled_shells": {"Lu 5d": {"electrons_per_atom": 2.3, "centre_eV": -2.72, "lower_mark_eV": -6.9, "upper_mark_eV": -0.5}, "Lu 4f": {"electrons_per_atom": 14.0, "centre_eV": -5.15, "lower_mark_eV": -5.2, "upper_mark_eV": -5.1}, "Os 5d": {"electrons_per_atom": 7.4, "centre_eV": -2.99, "lower_mark_eV": -5.4, "upper_mark_eV": -1.0}, "Al 3p": {"electrons_per_atom": 2.1, "centre_eV": -4.13, "lower_mark_eV": -8.4, "upper_mark_eV": -0.9}}, "states_at_the_fermi_level_per_eV_per_atom": 0.26, "mean_states_per_eV_per_atom_in_ranges_from_the_fermi_level": {"−1.5 to 0 eV": 0.43, "−0.3 to 0 eV": 0.35, "0 to 0.3 eV": 0.17, "0 to 1.5 eV": 0.26}, "shares_at_the_fermi_level_percent": {"Al 3p": 51, "Os 5d": 16, "Lu 5d": 13, "the rest": 20}, "states_at_the_fermi_level_per_eV_per_atom_of_its_element": {"Lu 5d": 0.45, "Lu 4f": 0.002, "Os 5d": 0.27, "Al 3p": 0.17}}, "structure": {"cell": {"a": 9.037, "b": 10.16, "c": 9.056}, "sites": [["Lu", "4c", 0, 0.1303, 0.25], ["Os", "8d", 0.25, 0.25, 0], ["Al", "8e", 0.2238, 0, 0], ["Al", "8f", 0, 0.1551, 0.6003], ["Al", "8f", 0, 0.3764, 0.0483], ["Al", "8g", 0.1509, 0.6316, 0.25], ["Al", "8g", 0.2205, 0.3653, 0.25]], "relaxed_in": "r²SCAN", "starting_structure": "a measured one from the Crystallography Open Database"}, "ground_state": {"method": "r²SCAN", "program": "our DFT code", "energy_above_hull_meV_per_atom": 0, "magnetic_order": "none"}, "notes_on_the_results": {"notes": ["Within 1.5 eV of the Fermi level the density of states, per eV and atom and averaged over about 0.1 eV, is highest (0.62) at −1.20 eV. Within 1.5 eV of the Fermi level it is lowest (0.14) at +0.25 eV."]}, "run_times": {"this_property": ["Our DFT code, r²SCAN single point with density of states (26 atoms, 144 k-points, 800-point k-mesh for the density of states): 85 s on 16 vCPUs (AMD EPYC)."]}}